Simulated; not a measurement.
{"formula": "ClO2", "space_group": "Pbca", "property": "orbital make-up of the electronic states", "method": {"name": "r²SCAN+rVV10, with Löwdin's projections of the states", "program": "our DFT code", "known_error": "In our tests on 61 crystals, our DFT code and VASP agreed within 0.05 eV on a centre and 1 point on a share nine times in ten, but another choice of orbitals often changes a share by 10 to 60% of itself, and typically moves a centre by 0.1 eV, or by 0.3 for an early metal's d and 0.7 for a metal's p."}, "notes": ["Our DFT code projects the states on free atoms' orbitals, made orthogonal by Löwdin's method, and our own script averages over energy, so counts and shares are approximate.", "A shell's centre is the mean energy of the middle 80% of its filled states, over all its element's atoms, and its marks are the means around their 10% and 90% points. Its count includes its share of the bonds, so a formally empty shell has one too.", "What a shell has below the lowest energy that is counted, as in the 2s bands of N, O and F, is left out, so its count can be short.", "Energies are from the valence-band top, and states are counted down to −12 eV. A shell may have gaps between its marks, so its centre is a mean and needn't be a level. Weight in a distant band can pull a mark far out, and the centre too.", "The shares of the highest filled and the lowest empty state are means over any states that are degenerate with them. Those within 0.3 eV can differ, since a flatter band nearby can outweigh that state.", "The rest of the states lies in shells that aren't named, such as most elements' outer s, or in no orbital, as between the atoms."], "caution": "The crystal's structure or ground state is in some doubt; see the notes after the results.", "values": {"filled_shells": {"Cl 3p": {"electrons_per_atom": 2.9, "centre_eV": -7.02, "lower_mark_eV": -8.8, "upper_mark_eV": -1.4}, "O 2p": {"electrons_per_atom": 4.4, "centre_eV": -4.3, "lower_mark_eV": -8.1, "upper_mark_eV": -2.0}}, "shares_within_0.3_eV_of_the_valence_band_top_percent": {"O 2p": 63, "Cl 3p": 34, "the rest": 2}, "shares_within_0.3_eV_of_the_conduction_band_bottom_percent": {"O 2p": 58, "Cl 3p": 39, "the rest": 3}, "shares_of_the_highest_filled_state_percent": {"O 2p": 64, "Cl 3p": 34, "the rest": 2}, "shares_of_the_lowest_empty_state_percent": {"O 2p": 56, "Cl 3p": 41, "the rest": 3}}, "structure": {"cell": {"a": 5.305, "b": 10.572, "c": 6.469}, "sites": [["Cl", "8c", 0.1728, 0.114, 0.008], ["O", "8c", 0.0774, 0.2103, 0.153], ["O", "8c", 0.2201, 0.5125, 0.601]], "relaxed_in": "r²SCAN+rVV10", "starting_structure": "a calculated one from the Materials Project"}, "ground_state": {"method": "r²SCAN+rVV10", "program": "our DFT code", "energy_above_hull_meV_per_atom": 196, "magnetic_order": "none"}, "notes_on_the_results": {"notes": ["The remaining notes are on the crystal's structure and ground state.", "Learned potentials relaxed some other structures of this formula and put them higher, and DFT didn't calculate them, so one may still be lower.", "In our tests on crystals of molecules, so narrow a gap in r²SCAN+rVV10 was typically 25 to 40% narrower than HSE06's, which may itself be too narrow."]}, "run_times": {"this_property": ["Our DFT code, r²SCAN+rVV10 single point with density of states (24 atoms, 90 k-points, 594-point k-mesh for the density of states): 51 s on 16 vCPUs (Intel Xeon)."]}}